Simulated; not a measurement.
{"formula": "K3WO(SH)S3", "space_group": "Pmn2_1", "property": "piezoelectric response", "method": {"name": "r²SCAN+rVV10, from the Berry phases and stresses of strained cells, the Born charges and the vibrations at Γ, at 0 K, with the response to a field in r²SCAN", "program": "dft", "known_error": "In our tests of r²SCAN on three crystals like wurtzite, d₃₃ was 2 to 20% from the measured one, and a soft crystal's coefficients, or those whose electrons' and atoms' parts largely cancel, can be much further off."}, "notes": ["The H nuclei's zero-point motion is left out, and can change the response greatly where a hydrogen bond is short or a group of atoms turns easily.", "The coefficients are the independent ones of one domain, in Voigt's notation, with x along a and y in the plane of a and b. e is for a held strain, and d for a free crystal. Both change sign in the inverted crystal.", "The values leave out spin–orbit coupling.", "The remaining notes are on the crystal's structure and ground state.", "The gap in r²SCAN+rVV10 is typically 20 to 30% too narrow, by our tests."], "structure": {"cell": {"a": 9.514, "b": 6.338, "c": 8.037}, "sites": [["K", "2a", 0, -0.0006, 0], ["K", "4b", 0.2285, 0.6079, 0.2557], ["W", "2a", 0, 0.9968, 0.51], ["O", "2a", 0, 0.8681, 0.3176], ["H", "2a", 0, 0.5911, 0.8243], ["S", "2a", 0, 0.3424, 0.4767], ["S", "2a", 0, 0.4964, 0.9744], ["S", "4b", 0.1888, 0.8999, 0.6507]], "relaxed_in": "r²SCAN+rVV10", "starting_structure": "a calculated one from the Materials Project"}, "values": {"largest_longitudinal_e_C_per_m2": 0.12, "largest_longitudinal_d_pC_per_N": 3.6, "largest_shear_d_pC_per_N": 6.9, "size_of_hydrostatic_d_pC_per_N": 3.3, "largest_longitudinal_g_mV_m_per_N": 69.6, "largest_thickness_coupling_k2_percent": 0.7, "largest_shear_thickness_coupling_k2_percent": 1.2, "largest_clamped_film_e31f_C_per_m2": 0.11, "largest_harvesting_figure_GPa": 0.24, "e_C_per_m2": {"e15": 0.09, "e24": 0.0, "e31": 0.12, "e32": 0.07, "e33": 0.02}, "d_pC_per_N": {"d15": 6.9, "d24": 0.4, "d31": 2.9, "d32": 1.2, "d33": -0.9}, "elastic_constants_GPa": {"C11": 39.7, "C12": 12.6, "C13": 13.4, "C22": 40.2, "C23": 12.5, "C33": 37.5, "C44": 10.7, "C55": 13.4, "C66": 11.6}}, "ground_state": {"method": "r²SCAN+rVV10", "program": "dft", "energy_above_hull_meV_per_atom": 0, "magnetic_order": "none"}, "notes_on_the_results": {"notes": ["The longitudinal e is largest in size along (x, y, z) = (0.80, 0.00, 0.60), at +0.12 C/m². Of that, −0.22 comes from the electrons with the atoms held, and +0.34 from the atoms' shifts.", "A plate's most nearly longitudinal thickness vibration has a coupling k² of up to 0.7%, with the plate's normal along (x, y, z) = (0.80, 0.00, 0.61). Along it, the static permittivity with the cell held is 5.8, and the stiffness against stretching is 40 GPa. A shear thickness vibration's k² is up to 1.2%, with the normal along a. Its motion is along (x, y, z) = (0.00, 0.00, 1.00), with an e of 0.09 C/m² in size and a stiffness at zero field of 13.4 GPa. The static permittivity along that normal is 5.8.", "In a film that its substrate holds in the plane, the transverse coefficient e₃₁,f, which is the charge on its faces for a stretch in the plane, is up to 0.11 C/m² in size, with the film's normal along c. With that normal, e₃₁,f is +0.11 C/m² for a stretch along (x, y, z) = (1.00, 0.00, 0.00), against +0.07 for one across that. Of the +0.11, −0.23 comes from the electrons with the atoms held, and +0.34 from the atoms' shifts. The harvesting figure e₃₁,f²/ε is up to 0.24 GPa, with the normal along c, where the film's relative permittivity is 5.8.", "In size, the largest longitudinal d is 3.6 pC/N, along (x, y, z) = (0.83, 0.00, 0.55). The largest voltage coefficient g of a plate with electrodes on its faces, which is d over the free crystal's permittivity, both along its normal, is 69.6 mV m/N, along (x, y, z) = (0.83, 0.00, 0.56). The largest shear coefficient of any cut is 6.9 pC/N in size, with the field along a, and the shear in a plane that contains the field. The hydrostatic coefficient, which is the polarisation that an equal pressure on all sides gives, is 3.3 pC/N in size. For a field along the polar axis, in whichever sense gives the larger result, the least of the three principal strain coefficients is −0.9 pC/N."]}, "run_times": {"this_property": ["r²SCAN+rVV10 finite-difference Γ-point phonons with their ground state (20 atoms, 36 k-points): 2.2 min on 16 vCPUs (AMD EPYC).", "r²SCAN DFPT permittivity and Born charges with their ground state (20 atoms, 36 k-points, further k-points of its own for the field's response): 18 s on 16 vCPUs (AMD EPYC).", "r²SCAN+rVV10 single point with Berry-phase polarisation, 4 runs (20 atoms, 36 k-points): 16 to 19 s each on 4 vCPUs (AMD EPYC), summing to 73 s.", "r²SCAN+rVV10 single point with Berry-phase polarisation, 3 runs (20 atoms, 36 k-points): 7 to 13 s each on 16 vCPUs, summing to 27 s.", "Together these used 52 vCPU-minutes."]}}